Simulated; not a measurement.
{"formula": "Ba2Y2O5", "space_group": "C2/m", "property": "point defect", "of": {"defect": "Ba vacancy"}, "method": {"name": "r²SCAN supercell at one k-point, searched from several starting structures in PBEsol, corrected for its size, and set against HSE06's band edges", "program": "VASP 6.6.1, with our DFT code for the band edges and the permittivity, and pydefect 0.10.1 for the correction", "known_error": "This sort of defect wasn't checked systematically, but donors' levels deeper than 0.1 eV were 0.4 eV from measured ones on average, and anion vacancies' 0.6 eV, and localised holes were up to 0.8 eV too deep; formation energies were 0.5 eV off for Schottky and Frenkel pairs, nearly all in halides, and a like calculation of neutral oxygen vacancies was 0.8 eV off."}, "notes": ["Charges from +2 to −2 were calculated, in a supercell of 72 atoms whose images lie 11.1 Å apart. There, at one mean-value k-point, away from Γ, VASP relaxed 35 defect structures with PBEsol, and then, with r²SCAN, the best at each charge that the defect held. A relaxation stops, often at its first step in the second functional, once it is predicted to gain under 4 meV more in the first or 8 meV in the second, and that gain is counted. One that runs out of steps may have up to 50 meV left. The size correction (after Kumagai and Oba) uses a static permittivity of 13.9 to 19.9 by axis.", "The remaining notes are on the crystal's structure and ground state.", "The gap in r²SCAN is typically 20 to 30% too narrow, by our tests."], "caution": "Some of these results are doubtful; see the notes after them.", "structure": {"cell": {"a": 12.346, "b": 4.299, "c": 7.082, "beta": 123.71}, "sites": [["Ba", "4i", 0.3702, 0, 0.0214], ["Y", "4i", 0.1125, 0, 0.4132], ["O", "2a", 0, 0, 0], ["O", "4i", 0.1133, 0, 0.7265], ["O", "4i", 0.3442, 0, 0.6188]], "relaxed_in": "r²SCAN", "starting_structure": "a calculated one from the Alexandria database"}, "values": {"host_band_gap_eV": 4.35, "stable_charges": [2, 0, -1, -2], "further_charges_may_be_stable": true, "transition_levels": [{"charges": "+2/0", "above_valence_band_eV": 0.5, "below_conduction_band_eV": 3.85}, {"charges": "0/-1", "above_valence_band_eV": null, "below_conduction_band_eV": null}, {"charges": "-1/-2", "above_valence_band_eV": 1.13, "below_conduction_band_eV": 3.22, "kind": "hole localised at the defect"}], "formation_energy_with_fermi_level_at_valence_band_top_eV": {"+2": 1.39, "0": 2.39, "-1": 3.08, "-2": 4.21}, "formation_energy_with_fermi_level_in_mid_gap_eV": -0.14, "growth_for_these_energies": {"favours_the_defect": "most", "chemical_potentials_from_elements_at_0_K_eV": {"Ba": -4.42}, "in_equilibrium_with": ["the phases into which the crystal would decompose, in its place", "O₂ gas at 1000 K and 1 bar", "solid BaO from the Materials Project"]}, "opposite_growth": {"chemical_potentials_from_elements_at_0_K_eV": {"Ba": -0.06}, "in_equilibrium_with": ["the phases into which the crystal would decompose, in its place", "solid BaO from the Materials Project", "solid Ba₂O from our own calculations"], "adds_to_formation_energy_eV": 4.36}, "unpaired_electrons": {"+2": 0, "0": 0, "-1": 1, "-2": 0}, "capture_of_a_carrier": {"charge_before": -1, "captures": "electron", "zero_phonon_line_eV": 3.22, "relaxation_energy_eV": 0.94, "mean_phonon_energy_meV": 45, "huang_rhys_factor": 21.2, "classical_barrier_to_nonradiative_capture_eV": 1.38, "emission_peak_if_radiative_eV": 2.28, "emission_width_at_300_K_eV": 0.58}}, "ground_state": {"method": "r²SCAN", "program": "our DFT code", "energy_above_hull_meV_per_atom": 56, "magnetic_order": "none"}, "notes_on_the_results": {"notes": ["Aligned by the mean electrostatic potential, HSE06's valence-band top lies 0.74 eV below r²SCAN's, and its conduction-band bottom 0.34 eV above r²SCAN's, whose gap is 3.28 eV with the supercell's settings. Unless it is said below, a deep level stays put while those edges move, so its depth changes by that edge's shift.", "The level (+2/0) is where those two charges cross, but the charge +1 may be stable between them, since its electron might trap itself in so polar a crystal, and no distortion that would trap it was calculated. The charge of 0 may not be stable at all, since the state at a charge of +1 may lie lower. The level (0/−1) isn't settled, since if the localised hole comes out too deep, it comes out too near the valence band. The crossing (0/−2) doesn't depend on that, and lies 0.91 eV above the valence-band top. At the level (−1/−2) the hole is localised on a single O (one with 3 Ba and 2 Y neighbours). Its energy is taken from the orbital that it empties, in the distorted cell with that orbital filled, since r²SCAN would spread it out, and moves with the valence-band top from r²SCAN to HSE06.", "At a charge of −2, its 7 nearest O (at first 2.66 to 2.99 Å away) move about 0.15 Å outwards. At a charge of 0, one O atom nearby moves 1.2 Å, and then has 1 O at 1.53 Å. At a charge of +2, one O atom nearby moves 1.3 Å, and then has 1 O at 1.52 Å, while one other O atom moves 1.3 Å, and 4 atoms have between them formed 2 O–O bonds of 1.52 Å. At a charge of −1 the defect has the localised hole. 67% of its orbital is on one O, with 19% in all on two more O nearby. The first O's 2 bonds to Y, of 2.37 to 2.45 Å, lengthen by between 0.04 and 0.15 Å, and its 3 bonds to Ba, of 2.62 to 2.69 Å, lengthen by between 0.05 and 0.13 Å.", "These energies put the crystal 56 meV per atom above its competing phases of other formulas, so it is taken as level with them, which narrows the chemical potentials' range or fixes them.", "At a charge of −1 the defect can capture an electron from the conduction-band bottom, which frees 3.22 eV. The atoms then move, by 2.9 amu^½ Å in mass-weighted distance, and give 0.94 eV to phonons, so the emission peaks at 2.28 eV. Of that relaxation, 0.33 eV is the correction for the cell's size, mostly for the ions' polarisation beyond it. The motion and its forces are only those within the cell. By the forces that set off that motion, the phonons' mean energy is 45 meV, and so the Huang–Rhys factor is 21. That makes the band 0.48 eV wide at half its height in the cold, and 0.58 eV at 300 K. The two states' parabolas cross 1.4 eV up, which is the classical barrier to capture without light. Any error in HSE06's gap passes into these energies. Stiff modes rule the phonons' mean energy, so the Huang–Rhys factor is a lower bound. In our tests in GaN, this method's emission peaks were 0.15 to 0.9 eV too low.", "At a charge of +2 at least one starting structure didn't settle, or rearranged the whole cell, and is left out. At a charge of 0 or above, the vacancy's holes can bond the anions around it in many ways. So further starting structures brought those anions together, or moved one towards the empty site. The most promising new structures, if any, were also relaxed in r²SCAN, and count where it finds them clearly lower. A still lower one isn't ruled out.", "These further numbers aren't settled. With a calculated band mass of 0.69 free-electron masses, a hydrogen-like model would bind the electron at a charge of +1 by roughly 0.14 eV.", "By this method a hole also traps itself in the perfect crystal, by 0.54 eV, so no more than the rest of its depth binds it to the defect.", "These numbers aren't settled, and are only for information. Counted from the valence-band top, the runs put the level (0/−1) at 0.69 eV.", "O₂ is taken as no richer than at 1000 K and 1 bar, and all else is at 0 K. With the Fermi level less than 2.25 eV below the conduction-band bottom its energy is below zero, so it would form until it had pushed the Fermi level back. No growth is in equilibrium with so unstable a crystal. Its own atoms' chemical potentials are on average 0.06 eV higher than those that are used, and one element's may be many times that, which would shift the formation energies, but not the levels.", "The level (+2/0) lies inside r²SCAN's own valence band, and would leave the gap if it moved with that edge to HSE06's. By this method, the last hole at a charge of +2 is bound hardly more deeply, if at all, than one that traps itself in the perfect crystal, which gains 0.54 eV with its self-interaction avoided. So it may belong or pass to the host, and that charge may not be stable. The charge −1 is stable by only 0.22 eV, which is within this method's error, so it may not be stable at all. Only the nearest neighbours are listed, so longer bonds may be left out. HSE06 often makes so wide a gap too narrow, by a few tenths of an eV or, in the widest, by over 2 eV, so levels may lie further from one edge or both than is given, and one just inside the true gap may be missed. The edges' error also passes into the formation energies of charged states, and of those with a shallow or localised carrier.", "The remaining notes are on the crystal's structure and ground state.", "Another structure of this formula, one built by analogy in space group Pbam, lies 5 meV per atom below the crystal."]}, "run_times": {"this_property": ["Our DFT code, r²SCAN single point (9 atoms, 72 k-points): 7 s on 4 vCPUs (Intel Xeon Platinum 8488C).", "Our DFT code, HSE06 single point with band energies (9 atoms, 36 k-points, bands at 3 k-points): 29 s on 16 vCPUs (AMD EPYC).", "Our DFT code, r²SCAN single point with band energies (9 atoms, 135 k-points, bands at 4 k-points): 6 s on 4 vCPUs (AMD EPYC 9R45).", "Our DFT code, r²SCAN DFPT Γ-point phonons, permittivity and Born charges with their ground state (9 atoms, 72 k-points, further k-points of its own for the field's response): 19 s on 16 vCPUs (AMD EPYC).", "pydefect, finite-size charge corrections, 35 runs: 1 to 5 s each on 4 vCPUs, summing to 86 s.", "Its runs, timed or not, include those on the perfect crystal, and any on an element, but not those behind its hull of competing phases."]}}